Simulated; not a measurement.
{"formula": "C7H6O4", "space_group": "P-1", "property": "refractive index and optical absorption", "method": {"name": "r²SCAN+rVV10 by independent particles, moved to HSE06's gap, without excitons, local fields, phonons or spin–orbit coupling", "program": "dft", "known_error": "In our tests on three crystals of molecules or rare-gas atoms the refractive index was 6 to 9% too high, partly because their relaxed cells are denser than the measured ones."}, "notes": ["Local fields, which are strong in a molecule or a molecular ion, would lower the index most along its bonds, and can halve the birefringence, though they hardly changed a carbonate's.", "The onsets rest on HSE06's gap, which is too narrow in such crystals, and leave out excitons, which lower a real edge and so take back much of that error, or reverse it. In our two tests, that gap lay 0.3 and 0.4 eV above the measured edge of absorption.", "Coordinates of k are in the reciprocal axes of the conventional cell.", "The remaining notes are on the crystal's structure and ground state.", "In a crystal of molecules, the gap in r²SCAN+rVV10 was typically 35 to 45% narrower than by G₀W₀ in our tests."], "structure": {"cell": {"a": 8.225, "b": 9.299, "c": 9.778, "alpha": 67.27, "beta": 68.44, "gamma": 65.69}, "sites": [["C", "2i", 0.0147, 0.1972, 0.4669], ["C", "2i", 0.045, 0.6354, 0.6092], ["C", "2i", 0.0458, 0.1473, 0.0784], ["C", "2i", 0.0717, 0.46, 0.3424], ["C", "2i", 0.1313, 0.2616, 0.0433], ["C", "2i", 0.1279, 0.9829, 0.1487], ["C", "2i", 0.1869, 0.1252, 0.4961], ["C", "2i", 0.2278, 0.5561, 0.6389], ["C", "2i", 0.247, 0.3842, 0.3711], ["C", "2i", 0.2935, 0.934, 0.1855], ["C", "2i", 0.2995, 0.2145, 0.0795], ["C", "2i", 0.3035, 0.2192, 0.4482], ["C", "2i", 0.3807, 0.0492, 0.1535], ["C", "2i", 0.391, 0.3347, 0.0419], ["H", "2i", 0.0788, 0.8726, 0.495], ["H", "2i", 0.084, 0.8153, 0.9498], ["H", "2i", 0.1039, 0.3444, 0.7332], ["H", "2i", 0.0707, 0.3885, -0.0139], ["H", "2i", 0.0647, 0.89, 0.1765], ["H", "2i", 0.2311, -0.0038, 0.5574], ["H", "2i", 0.3056, 0.5927, 0.2907], ["H", "2i", 0.3708, 0.564, 0.96], ["H", "2i", 0.4406, 0.5952, 0.6343], ["H", "2i", 0.4382, 0.1655, 0.4721], ["H", "2i", 0.4155, 0.9127, 0.8407], ["H", "2i", 0.491, 0.746, 0.2678], ["O", "2i", 0.0265, 0.6209, 0.2692], ["O", "2i", 0.2907, 0.4049, 0.6898], ["O", "2i", 0.303, 0.4869, 0.9782], ["O", "2i", 0.3199, 0.6566, 0.6072], ["O", "2i", 0.3638, 0.4735, 0.3215], ["O", "2i", 0.369, 0.773, 0.2532], ["O", "2i", 0.4614, 0.007, 0.8037], ["O", "2i", 0.4565, 0.7043, 0.9315]], "relaxed_in": "r²SCAN+rVV10", "starting_structure": "a measured one from the Crystallography Open Database"}, "values": {"refractive_index_at_long_wavelengths": 1.81, "electronic_permittivity": 3.26, "refractive_index_at_589_nm": 1.87, "refractive_index_at_589_nm_by_polarisation": {"at 26° from c": 1.51, "at 11° from a": 2.02, "at 28° from b": 2.04}, "birefringence_at_long_wavelengths": 0.465, "birefringence_at_589_nm": 0.534, "abbe_number": 15, "onset_of_direct_absorption_at_1_per_μm_eV": 3.53, "onset_above_band_gap_eV": 0.18, "onset_of_direct_absorption_at_10_per_μm_eV": 3.64, "direct_absorption_at_589_nm_per_μm": 0, "efficiency_of_an_ideal_solar_cell_0.5_μm_thick_by_direct_absorption_percent": 1.2}, "ground_state": {"method": "r²SCAN+rVV10", "program": "dft", "energy_above_hull_meV_per_atom": 173, "magnetic_order": "none"}, "notes_on_the_results": {"notes": ["Every transition is moved up by 0.77 eV, which makes the least direct gap 3.36 eV, as in HSE06. That is also its band gap.", "The transition across r²SCAN+rVV10's least direct gap, at the zone-boundary point k = (0.5, 0, 0.5), is forbidden or nearly so: its Kane energy 2|p|²/m is under 0.01 eV. The first transition at that point whose mean Kane energy is 1 eV or more lies 1.63 eV higher.", "Some polarisation reaches 1 per μm at 3.50 eV, and at 3.67 eV all of them do, a spread of 0.17 eV. The first polarisation lies at 56° from a and the last at 18° from a, 68° apart.", "Up to 10 eV, the mean ε₂, smoothed by 0.1 eV, has 6 peaks, of which the lowest in energy and the most prominent are 2.4 at 4.0 eV, 4.3 at 5.0 eV, 3.2 at 5.7 eV and 5.2 at 6.6 eV.", "The remaining notes are on the crystal's structure and ground state.", "Its volume ends 8% smaller than in the measured structure from which it began. The calculation leaves out thermal and zero-point expansion."]}, "run_times": {"this_property": ["HSE06 single point with band energies (68 atoms, 18 k-points, bands at 6 k-points): 84 s on 32 vCPUs (Intel Xeon).", "r²SCAN+rVV10 single point with independent-particle optics (68 atoms, 36 k-points, 271 bands, k·p interpolation between the k-points): 38 s on 16 vCPUs (AMD EPYC).", "r²SCAN+rVV10 single point with independent-particle optics (68 atoms, 36 k-points, 1 k-point for the optics, 93 empty bands): 62 s on 16 vCPUs (Intel Xeon).", "Together these used 71 vCPU-minutes."]}}